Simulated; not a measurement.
{"formula": "YSc2Ni", "space_group": "Immm", "property": "optical response and colour of a metal", "method": {"name": "r²SCAN", "program": "dft", "known_error": "In our tests on 21 metals, its reflectance near 633 nm missed the measured one by 4 percentage points in the median, but by 19 to 28 in copper, TiN and AuAl₂, and in an earlier test by 38 in VN."}, "notes": ["The spectrum is that of independent particles, without local fields or spin–orbit coupling. The free electrons' damping isn't calculated, but taken as 0.1 eV. The transitions between bands are smeared by 0.1 eV, and their lifetimes, which would smooth peaks and dips, are left out.", "A reflectance is a flat surface's at normal incidence, and the colour is that of its mirror reflection in daylight. They and ε are means over polarisations. The film is free-standing and has that mean ε, and the sunlight is AM1.5G. The sphere is far smaller than the wavelength, and a value for a range is a mean over photon energy.", "The lowest plasmon is taken as the first energy at which ε₁ rises through zero with an ε₂ under 2, or under 5 if that zero is sharp. The strongest peak of energy loss can lie far higher. Over 8 eV ε₁ often grazes zero, so the plasmon can be many eV wide, and another zero could have counted. Its energy hasn't been tested against measurement."], "structure": {"cell": {"a": 3.361, "b": 5.045, "c": 10.445}, "sites": [["Y", "2a", 0, 0, 0], ["Sc", "4j", 0.5, 0, 0.3042], ["Ni", "2c", 0.5, 0.5, 0]], "relaxed_in": "r²SCAN", "starting_structure": "a calculated one from the Alexandria database"}, "values": {"unscreened_plasma_energy_of_free_electrons_eV": 3.94, "least_unscreened_plasma_energy_over_polarisations_eV": 3.48, "polarisation_of_plasmon_and_onset": "along a", "lowest_plasmon_eV": 12.59, "interband_onset_eV": null, "reflectance_percent": {"450 nm": 48, "550 nm": 46, "633 nm": 48, "650 nm": 49}, "permittivity_at_633_nm": {"ε1": -0.74, "ε2": 13}, "interband_ε2": {"0.5 eV": 49, "0.75 eV": 39, "1 eV": 23, "1.25 eV": 18, "1.5 eV": 16, "2 eV": 12, "3 eV": 9.7, "5 eV": 5.7}, "plasmonic_quality_−ε1/ε2_at_633_nm": 0.06, "colour_CIELAB": {"L*": 74, "a*": 0, "b*": -1, "C*": 1}, "sunlight_absorbed_by_an_opaque_piece_percent": 44, "daylight_through_a_10_nm_film_percent": 33, "width_of_hyperbolic_range_eV": 0.0, "absorption_of_a_small_sphere_in_water_um2_per_um3": {"400 to 700 nm": 21, "700 to 1350 nm": 8.1}, "mean_interband_ε2_from_800_to_2500_nm": 28}, "ground_state": {"method": "r²SCAN", "program": "dft", "energy_above_hull_meV_per_atom": 82, "magnetic_order": "none"}, "notes_on_the_results": {"notes": ["The free electrons' plasma energy is 3.94 eV (4.4 along a, 3.9 along b and 3.5 along c). The plasmon is given for light polarised along a, where the crystal conducts best. That polarisation's ε₁ first rises through zero at 1.72 eV, but with an ε₂ of 9.9 that is too damped to count as a plasmon. The lowest zero that is sharp, or has little loss, is the plasmon at 12.59 eV.", "Up to 8 eV, the mean ε₂ of the transitions between bands has a local peak of 4.3 at 7.1 eV. For light polarised along a, the ε₂ of the transitions between bands is already over 1 at 0.3 eV, the lowest energy that is looked at, so no onset is given. A clear window, in which it stays under 1 just above the plasmon, is looked for only where the plasmon lies under 5 eV.", "At 633 nm, by axis, ε is 1.6 + 12i along a, 0.33 + 13i along b and −4.2 + 14i along c. Depending on the polarisation, it reflects 43% along a, 46% along b and 55% along c, a contrast of 11 points by the unrounded values.", "The absorption of a small sphere of it in water has no strong, clear peak between 0.5 and 5 eV, but rises to 94 μm² per μm³ by 5 eV. The sphere's plasmon needs ε₁ near −3.5 and a small ε₂.", "From 1.73 eV to 2.62 eV, ε₁ is negative for one polarisation and positive for another, and that is the widest of several such stretches. But to count as hyperbolic it has to be larger in size than ε₂ in both, and no such range is 0.05 eV wide. Within that stretch it comes nearest at 1.88 eV, where ε is 2.0 + 12i along a, −1.1 + 12i along b and −5.3 + 16i along c.", "The remaining notes are on the crystal's structure and ground state.", "Another structure of this formula, one from Alexandria in space group Pnma, lies 59 meV per atom below the crystal."]}, "run_times": {"this_property": ["r²SCAN single point with independent-particle optics (4 atoms, 648 k-points, 324-point k-mesh for the optics, 73 bands, k·p interpolation between the k-points): 36 s on 4 vCPUs (Intel Xeon)."]}}